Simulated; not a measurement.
{"formula": "Rb3ScPa2Te6", "space_group": "C2/m", "property": "band gap", "method": {"name": "HSE06, without phonons or spin–orbit coupling", "program": "dft", "known_error": "In our tests HSE06 left no gap in two magnets that are measured to have one of about 1 eV or more."}, "notes": ["The calculation keeps the crystal's symmetry, so it could miss a gap that needs orbitals or charges to order, or atoms to pair.", "The remaining notes are on the crystal's structure and ground state.", "Few compounds of Pa have been made, so a missing competing phase is likelier than usual.", "A partly filled 5f shell has several states in r²SCAN, and a calculation can end in one that is up to 0.1 eV per atom above the lowest, with another gap and another ranking of the magnetic orders. In our tests, r²SCAN's volumes for metals with moments on uranium, plutonium or americium ran from 6% too small to 15% too large.", "The ground state's moments on protactinium are the spins alone, without the orbital moments that spin–orbit coupling brings. The real moments on protactinium, and their order, may be quite different, and in many such metals they vanish.", "DFT can miss strong correlation in the 5f bands of protactinium, so the real states at the Fermi level may be quite different.", "r²SCAN+rVV10 can give a metal moments that are too large, or that the real one lacks, and can choose the wrong order."], "caution": "The crystal's structure or ground state is in some doubt; see the notes after the results.", "values": {"band_gap_eV": 0.0}, "structure": {"cell": {"a": 7.625, "b": 13.149, "c": 8.961, "beta": 106.4}, "sites": [["Rb", "2a", 0, 0, 0], ["Rb", "4g", 0, 0.3275, 0], ["Sc", "2d", 0, 0.5, 0.5], ["Pa", "4h", 0, 0.1631, 0.5], ["Te", "4i", 0.2515, 0, 0.7083], ["Te", "8j", 0.2263, 0.339, 0.7021]], "relaxed_in": "r²SCAN+rVV10", "starting_structure": "a calculated one from the Alexandria database"}, "ground_state": {"method": "r²SCAN+rVV10", "program": "dft", "energy_above_hull_meV_per_atom": 26, "band_gap_eV": 0.0, "band_gap_with_spin_orbit_eV": 0.0, "magnetic_order": "antiferromagnetic", "kind_of_order_is_decided_in_this_method": false}, "notes_on_the_results": {"notes": ["The remaining notes are on the crystal's structure and ground state.", "The magnetic order is undecided, since the lowest states are too close to rank with confidence."]}, "run_times": {"this_property": ["HSE06 single point with band energies, 2 runs (24 atoms, 12 k-points, bands at 8 k-points, spin-polarised): 29 to 50 min each on 32 vCPUs (Intel Xeon).", "PBEsol+U single point, 3 runs (24 atoms, 4 k-points, spin-polarised): 42 to 99 s each on 4 vCPUs (Intel Xeon), summing to 3.5 min.", "PBEsol+U single point, 4 runs (24 atoms, 4 k-points, spin-polarised): 5.3 to 8.7 min each on 16 vCPUs, summing to 28 min.", "PBEsol+U search for the lowest filling of the orbitals (24 atoms, 4 k-points, spin-polarised, light settings): 2.2 min on 4 vCPUs (Intel Xeon).", "PBEsol+U single point, with its SCF unconverged (24 atoms, 4 k-points, spin-polarised): 22 min on 4 vCPUs (Intel Xeon).", "HSE06 single point with band energies, with its SCF unconverged, 4 runs (24 atoms, 12 k-points, bands at 8 k-points, spin-polarised): 6.2 to 14 min each on 32 vCPUs (Intel Xeon), summing to 40 min.", "Together these used 73 vCPU-hours."]}}